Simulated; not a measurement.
{"formula": "Cr3Mn3Ni16Si7", "space_group": "R3m", "property": "relaxed structure and formation energy", "method": {"name": "r²SCAN", "program": "dft", "known_error": "On magnetic metals in our tests, it missed measured formation enthalpies by 0.08 eV per atom and volumes by 2% on average. Its competing phases and elements may have used any of our builds. Put on one zero, their energies agreed within 0.13 meV per atom in nine of ten, but about one magnetic run in fifty ended in another state."}, "notes": ["A learned potential took the relaxation's first steps, and DFT finished it. No distortion of lower symmetry was looked for, except any that an order of spins or orbitals brings, so the crystal may be unstable against one.", "The hull is built from a list of measured and predicted phases of these elements, in the same method. Most of those were relaxed by a learned potential and then loosely by DFT, which in a few left the potential's cell as it was.", "In our tests the cohesive energies of 22 transition metals missed by 0.4 eV per atom on average, and a compound carries its elements' errors in proportion.", "The states at the Fermi level are averaged over about 0.1 eV.", "A label such as Ni1 counts that element's sites, in the structure's order.", "r²SCAN puts the magnetic metals Cr, Fe and Co too low in energy beside many of their compounds, so one that has been made can seem unstable, most of all where that element is among its competing phases. In our tests, the formation energies of CoSb, Co₂P, Zr₂Co, HfCo₂, FeGe, FeSi and Cr₃Si lay about 0.1 to 0.2 eV per atom above measured ones, but those of Pt's alloys with Cr or Fe (CrPt₃, FePt, FePt₃ and Fe₃Pt) lay about as far below.", "r²SCAN can give a metal moments that are too large, or that the real one lacks, and can choose the wrong order."], "caution": "Some of these results are doubtful; see the notes after them.", "structure": {"cell": {"a": 7.806, "c": 19.119}, "sites": [["Cr", "9b", 0.1282, 0.8718, 0], ["Mn", "9b", 0.2023, 0.7977, 0.5374], ["Ni", "3a", 0, 0, 0.1043], ["Ni", "3a", 0, 0, 0.3172], ["Ni", "3a", 0, 0, 0.5522], ["Ni", "3a", 0, 0, 0.7698], ["Ni", "9b", 0.1087, 0.8913, 0.6571], ["Ni", "9b", 0.157, 0.843, 0.3961], ["Ni", "9b", 0.1769, 0.8231, 0.1411], ["Ni", "9b", 0.2221, 0.7779, 0.8787], ["Si", "3a", 0, 0, 0.4346], ["Si", "9b", 0.1654, 0.8346, 0.269], ["Si", "9b", 0.1674, 0.8326, 0.767]], "relaxed_in": "r²SCAN", "before_relaxation": {"source": "a calculated one from the Materials Project", "space_group": "R3m", "cell": {"a": 7.846, "c": 19.204}, "sites": [["Cr", "9b", 0.1305, 0.8695, 0], ["Mn", "9b", 0.2022, 0.7978, 0.5351], ["Ni", "3a", 0, 0, 0.1008], ["Ni", "3a", 0, 0, 0.3159], ["Ni", "3a", 0, 0, 0.5511], ["Ni", "3a", 0, 0, 0.769], ["Ni", "9b", 0.112, 0.888, 0.655], ["Ni", "9b", 0.1571, 0.8429, 0.3947], ["Ni", "9b", 0.1767, 0.8233, 0.1398], ["Ni", "9b", 0.2198, 0.7802, 0.8781], ["Si", "3a", 0, 0, 0.4332], ["Si", "9b", 0.1654, 0.8346, 0.2679], ["Si", "9b", 0.1673, 0.8327, 0.7659]]}}, "values": {"formation_energy_eV_per_atom": -0.471, "energy_above_hull_meV_per_atom": 0, "cohesive_energy_eV_per_atom": 4.86, "band_gap_eV": 0.0, "states_at_fermi_level_per_eV_per_atom": 0.57, "unenhanced_sommerfeld_coefficient_mJ_per_K2_per_mol_of_atoms": 1.34, "density_g_per_cm3": 7.19, "volume_Å3_per_atom": 11.6, "magnetic_order": "ferrimagnetic", "kind_of_order_is_decided_in_this_method": true, "net_moment_μB_per_formula_unit": 9.15, "dimensions_of_bonding": 3, "is_polar": true, "nearest_neighbours_Å": {"Ni–Si": 2.24, "Mn–Ni": 2.61, "Cr–Ni": 2.64}, "neighbours": {"Cr": "8 Ni at 2.64 to 2.79 Å, 4 Si (2 at 2.80 and 2 at 2.83 Å), 2 Cr at 3.00 Å and 2 Mn at 3.03 Å", "Mn": "8 Ni at 2.61 to 2.77 Å, 4 Si (2 at 2.82 and 2 at 2.86 Å), 2 Cr at 3.03 Å and 2 Mn at 3.07 Å", "Ni1": "3 Si at 2.24 Å, 6 Ni (3 at 2.49 and 3 at 2.55 Å) and 3 Cr at 2.64 Å [icosahedron]", "Ni2": "4 Si (1 at 2.25 and 3 at 2.42 Å), 6 Ni (3 at 2.51 and 3 at 2.61 Å) and 3 Cr at 2.79 Å", "Ni3": "4 Si (1 at 2.25 and 3 at 2.46 Å), 6 Ni (3 at 2.49 and 3 at 2.59 Å) and 3 Mn at 2.75 Å", "Ni4": "3 Si at 2.26 Å, 6 Ni (3 at 2.51 and 3 at 2.61 Å) and 3 Mn at 2.62 Å [icosahedron]", "Ni5": "3 Si at 2.25 Å, 6 Ni at 2.49 to 2.61 Å, 1 Mn at 2.61 Å and 2 Cr at 2.65 Å [icosahedron]", "Ni6": "4 Si (1 at 2.25 and 3 at 2.43 Å), 6 Ni at 2.50 to 2.61 Å, 1 Mn at 2.77 Å and 2 Cr at 2.78 Å", "Ni7": "4 Si (1 at 2.25 and 3 at 2.45 Å), 6 Ni (1 at 2.49, 2 at 2.50 and 3 at 2.59 Å), 2 Mn at 2.76 Å and 1 Cr at 2.78 Å", "Ni8": "3 Si at 2.26 Å, 6 Ni at 2.50 to 2.60 Å, 2 Mn at 2.62 Å and 1 Cr at 2.64 Å [icosahedron]", "Si1": "8 Ni at 2.25 Å [cube]", "Si2 and Si3": "8 Ni at 2.24 to 2.46 Å, 2 Mn at 2.82 to 2.86 Å and 2 Cr at 2.80 to 2.83 Å [icosahedron]"}, "shortest_distances_of_other_pairs_Å": {"Si–Si": 3.87}, "lowest_mixture_of_other_formulas": [{"formula": "Cr6Ni16Si7", "space_group": "Fm-3m", "share_of_atoms": 0.5, "formation_energy_eV_per_atom": -0.425, "structure_is_from": "the Materials Project"}, {"formula": "Mn6Ni16Si7", "space_group": "Fm-3m", "share_of_atoms": 0.5, "formation_energy_eV_per_atom": -0.518, "structure_is_from": "the Materials Project"}], "energy_above_that_mixture_meV_per_atom": 0}, "notes_on_the_results": {"notes": ["The formation energy is relative to antiferromagnetic bcc Cr, antiferromagnetic δ-Mn (lower in r²SCAN than its usual form), ferromagnetic fcc Ni and diamond Si.", "No other structure of this formula was found to lie lower.", "A non-collinear magnetic order, of which none was calculated, is likely to be lower.", "In its magnetic order, a distortion shifts atoms by up to 0.07 Å, which is averaged out in the structure that is given."]}, "run_times": {"relaxation_and_ground_state": ["The learned potential PET-OMat, first guess at the structure, which DFT may not use (29 atoms): 9 s on 4 vCPUs (AMD EPYC).", "r²SCAN single point, 4 runs (spin-polarised): from 60 s (29 atoms, 128 k-points, light settings) to 6.3 min (29 atoms, 320 k-points) on 4 vCPUs, summing to 14 min.", "r²SCAN single point, 19 runs (spin-polarised): from 13 s (29 atoms, 98 k-points, light settings) to 6.0 min (58 atoms, 200 k-points) on 16 vCPUs, summing to 28 min.", "r²SCAN relaxation, 3 runs (spin-polarised): from 51 s (29 atoms, 5×5×5 k-mesh, 7 steps) to 9.1 min (58 atoms, 64 k-points, 8 steps) on 16 vCPUs (Intel Xeon), summing to 15 min.", "r²SCAN single point with band energies (29 atoms, 400 k-points, bands at 164 k-points, spin-polarised): 8.9 min on 16 vCPUs (Intel Xeon).", "Together these used 15 vCPU-hours."]}}